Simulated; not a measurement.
{"formula": "SiC", "space_group": "R3m", "property": "point defect", "of": {"defect": "Si vacancy", "site": ["Si", "3a", 0, 0, 0.2668]}, "method": {"name": "HSE06 supercell at one k-point, with the atoms held where r²SCAN left them after a search in PBEsol, and corrected for its size", "program": "VASP 6.6.1, with our DFT code for the band gap and the permittivities, and pydefect 0.10.1 for the correction", "known_error": "This sort of defect wasn't checked systematically, but donors' levels deeper than 0.1 eV were 0.3 eV from measured ones on average, and anion vacancies' 0.5 eV."}, "notes": ["VASP then ran HSE06 on six of the defect's structures and on the perfect cell, with the atoms held. Those are the states that were stable in r²SCAN or might become so, and the hybrid hasn't tested any other charge. The valence-band top is the perfect cell's highest level, moved by r²SCAN's step from its k-point to the true top, and the gap of 2.9 eV is HSE06's by our DFT code.", "The remaining notes are on the crystal's structure and ground state.", "The gap in r²SCAN is typically 20 to 30% too narrow, by our tests."], "caution": "Some of these results are doubtful; see the notes after them.", "structure": {"cell": {"a": 3.078, "c": 37.775}, "sites": [["Si", "3a", 0, 0, 0], ["Si", "3a", 0, 0, 0.1334], ["Si", "3a", 0, 0, 0.2668], ["Si", "3a", 0, 0, 0.5334], ["Si", "3a", 0, 0, 0.7334], ["C", "3a", 0, 0, 0.05], ["C", "3a", 0, 0, 0.1833], ["C", "3a", 0, 0, 0.3167], ["C", "3a", 0, 0, 0.5835], ["C", "3a", 0, 0, 0.7835]], "relaxed_in": "r²SCAN", "starting_structure": "a calculated one from the Materials Project"}, "values": {"host_band_gap_eV": 2.85, "stable_charges": null, "transition_levels": [{"charges": "+2/+1", "above_valence_band_eV": 1.34, "below_conduction_band_eV": 1.52}, {"charges": "+1/-1", "above_valence_band_eV": null, "below_conduction_band_eV": null}, {"charges": "-1/-2", "above_valence_band_eV": 2.51, "below_conduction_band_eV": 0.35}, {"charges": "-2/-3", "above_valence_band_eV": 2.79, "below_conduction_band_eV": 0.06}]}, "ground_state": {"method": "r²SCAN", "program": "our DFT code", "energy_above_hull_meV_per_atom": 0, "magnetic_order": "none"}, "notes_on_the_results": {"notes": ["Charges from +2 to −4 were calculated, in a supercell of 120 atoms whose images lie 10.7 Å apart. There, at one mean-value k-point, away from Γ, VASP relaxed 48 defect structures with PBEsol, and then, with r²SCAN, the best at each charge that the defect held. A relaxation stops, often at its first step in the second functional, once it is predicted to gain under 4 meV more in the first or 8 meV in the second, and that gain is counted. One that runs out of steps may have up to 50 meV left. The size correction (after Kumagai and Oba) uses a static permittivity of 9.8 to 10.3 by axis. Of three sites it is on the one that is lowest at a charge of −4, by 0.01 and 0.04 eV in PBEsol. Its other charges were started only there, and on another site its levels may differ. Of the five sites that Si has, only three were calculated.", "The study in r²SCAN has these doubts. The closed shell at a charge of 0 came out unstable beside a stable open one, from whose structure it wasn't started. So a lower form or spin of it may have been missed, and its energy and levels aren't settled. The hybrid ran only on its structures, so a level beside a charge of 0 isn't settled here either.", "As the Fermi level rises through the gap, the defect's charge seems to go from +2 to +1, then −1, then −2, then −3. (+2/+1) lies 1.34 eV above the valence-band top and 1.52 eV below the conduction-band bottom. (+1/−1) isn't settled, and came out 2.05 eV above the valence-band top and 0.80 eV below the conduction-band bottom. It takes more than one electron at once (negative U), and there the charge 0 lies 0.48 eV higher. (−1/−2) lies 2.51 eV above the valence-band top and 0.35 eV below the conduction-band bottom. (−2/−3) lies 2.79 eV above the valence-band top and 0.06 eV below the conduction-band bottom.", "Counting from the valence-band top, the study from r²SCAN's energies, in the same gap, has (+2/+1) at 1.39 eV; (+1/−1) at 1.88 eV; (−1/−2) at 2.61 eV. Not all of that study's levels are settled.", "At a charge of −3, with one unpaired electron and 62% of the atoms' spin on one C, its 4 nearest C (at first 1.89 Å away) move about 0.2 Å outwards. At a charge of −2, with two unpaired electrons and 75% of the atoms' spin on three C, its 4 nearest C (at first 1.89 Å away) move about 0.15 Å outwards. At a charge of −1, with three unpaired electrons and 75% of the atoms' spin on four C, its 4 nearest C (at first 1.89 Å away) move about 0.15 Å outwards. At a charge of +1, with one unpaired electron and 63% of the atoms' spin on one C, one C atom nearby moves 2.4 Å, into the empty site, and then has 3 C at 1.57 Å. At a charge of +2, one C atom nearby moves 2.4 Å, into the empty site, and then has 3 C at 1.53 Å.", "At a charge of −2 or above, the vacancy's holes can bond the anions around it in many ways. So further starting structures brought those anions together, or moved one towards the empty site. The most promising new structures, if any, were also relaxed in r²SCAN, and count where it finds them clearly lower. A still lower one isn't ruled out. That near the conduction-band bottom, and at so high a charge, (−2/−3) may not lie in the gap at all, given the error of the correction for the cell's size.", "Each charge's spin was chosen at a k-point that splits degenerate levels, and in PBEsol unless another came close there, so a higher one may be the true one. At a charge of +1 and +2 it has in effect become C on Si's site beside a vacancy of C. No barrier to that change was calculated, so a plain vacancy may persist, with other levels. Only the nearest neighbours are listed, so longer bonds may be left out.", "HSE06 often makes so wide a gap too narrow, by a few tenths of an eV or, in the widest, by over 2 eV, so levels may lie further from one edge or both than is given, and one just inside the true gap may be missed.", "The remaining notes are on the crystal's structure and ground state.", "Another structure of this formula is level with the crystal within the error of its estimate. The estimate rests on a stored DFT result in VASP's r²SCAN, shifted by a fit to the scale of our DFT code's r²SCAN. Only the shift depends on a structure that a learned potential relaxed."]}, "run_times": {"this_property": ["Our DFT code, r²SCAN single point (10 atoms, 121 k-points): 5 s on 4 vCPUs (AMD EPYC).", "Our DFT code, HSE06 single point with band energies (10 atoms, 121 k-points, bands at 2 k-points): 2.6 min on 16 vCPUs (AMD EPYC).", "Our DFT code, r²SCAN single point with band energies (10 atoms, 200 k-points, bands at 4 k-points): 7 s on 4 vCPUs (AMD EPYC).", "Our DFT code, r²SCAN DFPT Γ-point phonons, permittivity and Born charges with their ground state (10 atoms, 121 k-points, 256-point k-mesh for the density and further k-points of its own for the field's response): 18 s on 16 vCPUs (AMD EPYC).", "pydefect, finite-size charge corrections, 49 runs: 2 to 3 s each on 4 vCPUs, summing to 1.8 min.", "Its runs, timed or not, include those on the perfect crystal, and the semilocal search for the defect's structures."]}}